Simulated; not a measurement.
{"material": "amorphous Ge₃₀Te₄₃Se₂₇", "nominal_atomic_percent": {"Ge": 30.0, "Se": 27.0, "Te": 43.0}, "how_its_cells_were_made": "A learned potential (a NEP) cooled 6 melts of about 100 atoms (starting temperature 1200 K) at 0.7 K/ps, under 0.3 GPa, and another, PET-MAD, annealed them. VASP, in r²SCAN+rVV10 without spin, then relaxed each glass's atoms and volume at 0 K. The melts were cooled under a load, which was chosen to bring six trial glasses near their measured densities. So fast a quench leaves more disorder than a real glass has, and the composition may really crystallise or unmix.", "cell": "Number 6 of 6. One cell's values scatter about the glass's.", "atoms_in_the_cell": {"Ge": 30, "Se": 27, "Te": 43}, "structure": {"method": "A learned potential's quench, last relaxed in r²SCAN+rVV10 by our DFT code.", "cubic_cell_side_angstrom": 14.859, "positions_angstrom": {"Ge": [[7.44, 4.92, 12.84], [12.2, 9.64, 8.36], [2.84, 10.75, 9.15], [6.79, 1.27, 3.5], [2.96, 10.83, 5.49], [10.82, 4.6, 13.14], [13.73, 6.66, 9.85], [1.01, 6.94, 12.65], [3.27, 2.12, 1.58], [13.83, 3.31, 14.02], [1.16, 2.84, 7.23], [10.81, 14.65, 8.37], [11.37, 8.43, 4.82], [1.33, 3.59, 4.24], [11.92, 12.76, 5.57], [6.27, 11.36, 11.08], [7.63, 0.08, 10.58], [2.24, 10.53, 13.34], [9.34, 1.81, 10.75], [10.73, 2.67, 1.43], [8.96, 14.73, 5.29], [0.86, 2.98, 10.29], [6.56, 3.33, 9.14], [1.59, 8.05, 1.18], [2.43, 0.54, 13.21], [4.19, 10.71, 1.9], [9.96, 7.11, 7.96], [7.14, 5.64, 6.29], [6.51, 8.93, 7.1], [14.17, 10.08, 11.32]], "Se": [[1.77, 11.89, 7.18], [12.73, 13.39, 7.73], [14.06, 3.0, 8.58], [6.2, 7.45, 5.12], [0.58, 9.92, 0.04], [1.72, 4.89, 6.21], [8.93, 3.54, 9.21], [5.51, 4.05, 7.12], [12.65, 3.95, 11.84], [2.66, 2.16, 8.95], [2.72, 8.52, 12.12], [9.79, 9.11, 6.73], [0.96, 1.44, 1.58], [3.25, 13.87, 11.62], [9.52, 12.43, 5.7], [11.53, 1.08, 10.24], [8.95, 0.3, 2.97], [3.35, 4.01, 3.03], [10.48, 1.24, 6.5], [1.21, 6.0, 14.8], [11.28, 7.8, 9.84], [1.01, 1.48, 5.3], [11.62, 4.89, 0.48], [6.74, 0.51, 5.79], [7.73, 6.53, 8.48], [5.8, 1.09, 9.46], [13.61, 7.7, 12.28]], "Te": [[2.17, 11.75, 3.21], [0.1, 1.35, 12.19], [3.81, 2.65, 13.9], [1.05, 12.27, 11.8], [6.96, 3.8, 2.95], [8.19, 9.69, 10.23], [14.2, 4.36, 2.76], [11.24, 5.1, 6.9], [3.94, 8.32, 8.14], [12.65, 8.1, 1.92], [5.83, 8.59, 11.09], [12.65, 11.11, 2.43], [9.02, 4.55, 4.75], [5.94, 6.07, 14.71], [5.11, 12.22, 8.73], [8.96, 2.65, 13.3], [11.93, 11.35, 10.6], [8.36, 12.13, 13.25], [12.13, 2.88, 3.77], [13.2, 6.93, 6.3], [9.78, 8.69, 0.81], [6.8, 8.47, 13.85], [12.51, 13.99, 3.4], [1.65, 14.09, 0.47], [4.05, 8.13, 1.96], [8.68, 13.22, 8.92], [12.59, 1.06, 0.18], [4.82, 0.1, 2.24], [5.6, 11.39, 5.87], [10.89, 10.17, 13.19], [5.53, 4.69, 11.12], [10.22, 14.2, 14.06], [9.74, 10.8, 2.58], [9.38, 6.58, 12.29], [1.76, 5.44, 10.63], [0.04, 9.0, 9.01], [0.28, 7.87, 3.36], [6.79, 14.45, 13.0], [2.48, 8.28, 5.75], [6.45, 11.43, 2.91], [12.29, 12.29, 14.31], [13.19, 10.46, 5.28], [4.34, 11.71, 14.35]]}}, "density": {"method": "The volume that VASP's r²SCAN+rVV10 gave after the learned potential's quench.", "known_error": "It was about 4% under the measured density in 32 chalcogenide glasses and films.", "g_per_cm3": 4.96}, "thermal_conductivity": {"method": "Calculated by the harmonic theory of Allen and Feldman, in r²SCAN+rVV10 without spin, by our plane-wave PAW DFT code. That relaxed the cell's atoms again at its volume, to 0.003 eV/Å, and found its force constants by perturbation theory, at 300 eV and Γ. They were interpolated to 4×4×4 wavevectors, with the long-ranged forces of the Born charges. A mode's diffusivity sums its couplings to the others by the heat flux, and we gave that sum's delta function a Gaussian's standard deviation of 0.32 meV, which is four spacings of the lower half of the modes. The modes have Bose–Einstein statistics, and the structure is frozen at every temperature. Anharmonicity, the long free paths of sound waves, any electrons' heat and a film's interfaces are left out.", "known_error": "It usually reads low, and it failed its check on changes. For about 35 chalcogenide glasses and films at room temperature, it gave a median of about 0.75 of the measured value, and 0.6 to 1.15 for eight in ten. Most bulk selenides read about 0.7, as did Ge₂Sb₂Te₅, the best-measured film, while one laboratory's films and two Te-rich glasses mostly read high. It followed the changes among bulk Ge–Ga–Se glasses, but among like tellurides it did worse than assuming none. Other temperatures are unchecked, and many such glasses soften or crystallise below 600 K.", "cautions": ["Some of these results are doubtful; see the notes after them."], "at_300_k_w_per_m_k": 0.132, "along_x_y_and_z_at_300_k_w_per_m_k": [0.12, 0.109, 0.166], "by_temperature_w_per_m_k": {"100 K": 0.123, "150 K": 0.128, "200 K": 0.13, "250 K": 0.131, "300 K": 0.132, "400 K": 0.132, "500 K": 0.132, "600 K": 0.132}, "notes_on_the_results": {"cautions": ["In this cell, some interpolated modes away from Γ are imaginary, and are left out."]}}, "dielectric_response": {"method": "Perturbation theory in r²SCAN+rVV10 by our DFT code, on one shifted k-point, with the ions' part from the harmonic modes at Γ. One soft mode can dominate that part in a cell.", "known_error": "These weren't checked against measurements, and defect levels in a quenched cell's gap can inflate them. In 99 chalcogenide cells the electronic constant was a median 6% above that of a method in VASP, and the static one 9%. In this cell, the program warned that the k-points may be too few for this response.", "electronic_dielectric_constant": 12.2, "static_dielectric_constant": 25.0, "mean_born_charges_e": {"Ge": 2.25, "Se": -1.62, "Te": -0.55}}, "run_times": ["r²SCAN+rVV10 relaxation, perturbation theory with a field and Allen–Feldman sums in our DFT code (100 atoms): 2,606 s on 16 vCPUs (AMD EPYC)."]}